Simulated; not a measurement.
{"formula": "C18H17FO2S", "space_group": "P-1", "property": "spin–orbit splittings at the band edges", "method": {"name": "r²SCAN with spin–orbit coupling", "program": "dft", "known_error": "In our tests on 11 semiconductors with no atom heavier than tellurium, r²SCAN's split-off energies were typically 5% under the measured ones (in Carrier and Wei, arXiv:cond-mat/0403409), while its gaps are usually too narrow, and its spin splittings have had only one test against measurement (Sakano et al., arXiv:1205.3005)."}, "notes": ["The bands, and so the gap, were made self-consistent with spin–orbit coupling, with no atom moved.", "The crystal has an inversion, which with time reversal keeps every level twofold, so no band's spins are split.", "Coordinates of k are in the reciprocal axes of the conventional cell.", "The remaining notes are on the crystal's structure and ground state.", "In a crystal of molecules, the gap in r²SCAN+rVV10 was typically 35 to 45% narrower than by G₀W₀ in our tests."], "structure": {"cell": {"a": 8.114, "b": 9.013, "c": 10.839, "alpha": 93.39, "beta": 106.18, "gamma": 104.96}, "sites": [["C", "2i", 0.0221, 0.1149, 0.1445], ["C", "2i", 0.0029, 0.9997, 0.7771], ["C", "2i", 0.1165, 0.8269, 0.9194], ["C", "2i", 0.1712, 0.0518, 0.7623], ["C", "2i", 0.2645, 0.3104, 0.4435], ["C", "2i", 0.2444, 0.581, 0.6003], ["C", "2i", 0.2747, 0.3783, 0.1537], ["C", "2i", 0.2696, 0.4617, 0.3919], ["C", "2i", 0.2753, 0.4348, 0.9196], ["C", "2i", 0.2669, 0.5924, 0.4678], ["C", "2i", 0.2811, 0.4786, 0.2663], ["C", "2i", 0.2879, 0.4684, 0.0575], ["C", "2i", 0.2873, 0.7386, 0.4232], ["C", "2i", 0.2835, 0.8831, 0.9022], ["C", "2i", 0.3002, 0.6247, 0.226], ["C", "2i", 0.2899, 0.877, 0.5084], ["C", "2i", 0.3073, 0.7564, 0.3009], ["C", "2i", 0.3129, 0.9972, 0.8234], ["H", "2i", 0.1053, 0.9556, 0.2726], ["H", "2i", 0.0942, 0.7379, 0.9807], ["H", "2i", 0.1301, 0.2486, 0.4452], ["H", "2i", 0.1387, 0.4189, 0.8564], ["H", "2i", 0.1591, 0.8647, 0.5232], ["H", "2i", 0.1366, 0.6284, 0.6102], ["H", "2i", 0.2122, 0.4619, 0.6205], ["H", "2i", 0.3075, 0.2348, 0.3848], ["H", "2i", 0.3121, 0.3295, 0.9019], ["H", "2i", 0.3261, 0.868, 0.2661], ["H", "2i", 0.3251, 0.9833, 0.4665], ["H", "2i", 0.3536, 0.3286, 0.5426], ["H", "2i", 0.363, 0.5312, 0.8912], ["H", "2i", 0.366, 0.6492, 0.676], ["H", "2i", 0.3925, 0.8378, 0.9501], ["H", "2i", 0.3864, 0.8904, 0.6044], ["H", "2i", 0.442, 0.0398, 0.8082], ["O", "2i", 0.3067, 0.6186, 0.1001], ["O", "2i", 0.3623, 0.1176, 0.2153], ["S", "2i", 0.2357, 0.1775, 0.1161], ["F", "2i", 0.1974, 0.1609, 0.6841]], "relaxed_in": "r²SCAN+rVV10", "starting_structure": "a measured one from the Crystallography Open Database"}, "values": {"r²SCAN_gap_without_the_coupling_eV": 3.58, "r²SCAN_gap_with_the_coupling_eV": 3.58, "valence_top_at": "near k = (0.27, −0.46, 0.35)", "conduction_bottom_at": "zone-boundary point k = (−0.5, 0.5, 0.5)", "valence_spin_splitting_meV": 0, "valence_spin_splitting_coefficient_α_eV_Å": 0, "conduction_spin_splitting_meV": 0, "conduction_spin_splitting_coefficient_α_eV_Å": 0}, "ground_state": {"method": "r²SCAN+rVV10", "program": "dft", "energy_above_hull_meV_per_atom": 199, "magnetic_order": "none"}, "notes_on_the_results": {"notes": ["Without the coupling, neither edge is a threefold level that lies clear of the other bands, so no split-off energy is given.", "The remaining notes are on the crystal's structure and ground state.", "Its volume ends 6% smaller than in the measured structure from which it began. The calculation leaves out thermal and zero-point expansion."]}, "run_times": {"this_property": ["r²SCAN single point, 2 runs (78 atoms): 11 s (18 k-points) and 20 s (60 k-points) on 16 vCPUs.", "r²SCAN single point with band energies, 2 runs (78 atoms, 18 k-points): 25 s (bands at 70 k-points) and 25 s (bands at 48 k-points) on 16 vCPUs (AMD EPYC).", "r²SCAN+SOC single point with band energies (78 atoms, 18 k-points, with a search for the band edges over many further k-points): 33 s on 16 vCPUs (AMD EPYC).", "Together these used 30 vCPU-minutes."]}}